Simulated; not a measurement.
{"formula": "Rb", "space_group": "Im-3m", "property": "relaxed structure and ground state", "method": {"name": "rVV10", "program": "VASP 6.6.1", "in_general": "The crystal is relaxed with density functional theory in VASP, a plane-wave PAW code, using rVV10, a nonlocal van der Waals functional, with spin. DFT starts from a learned potential's guess (PET-MAD or PET-OMat) where that lies near the starting structure, and from the starting structure too where the guess goes far. A few collinear magnetic orders are tried wherever a moment survives, and the relaxation keeps the starting symmetry unless such an order lowers it. All this is at 0 K, for perfectly ordered crystals, without zero-point energy, spin–orbit coupling or a Hubbard U. VASP gives the energies, forces and stresses, and our own optimiser moves the atoms and the cell, with the stress corrected for the finite cutoff."}, "structure": {"cell": {"a": 5.47}, "sites": [["Rb", "2a", 0, 0, 0]], "relaxed_in": "rVV10", "starting_structure": "a measured one from the Crystallography Open Database", "before_relaxation": {"space_group": "Im-3m", "cell": {"a": 5.609}, "sites": [["Rb", "2a", 0, 0, 0]]}}, "values": {"volume_Å3_per_atom": 81.85, "density_g_per_cm3": 1.73, "formation_energy_eV_per_atom": 0.0, "band_gap_eV": 0.0, "magnetic_order": "none"}, "measured": ["Measured at 77 K: a = 5.609 Å (Kelly and Pearson, Canadian Journal of Physics, 1955; COD 9012877). The relaxed volume is 7.2% smaller."], "notes_on_the_results": {"notes": ["Relaxed Rb: space group Im-3m, 1 atom in the primitive cell, 81.85 Å³ per atom, 1.73 g/cm³", "Neighbours: Rb has 8 Rb at 4.74 Å [cube].", "Formation energy: 0.000 eV per atom, from bcc Rb (space group Im-3m).", "Magnetism: no moments survive from a start with parallel spins. The first, coarse run had moments, which died in the relaxation.", "Band gap (rVV10): none, so it is a metal. The density of states at the Fermi level, averaged over about 0.1 eV, is 0.90 per eV per atom."]}, "run_times": {"this_calculation": ["VASP, rVV10 single point (1 atom, 4×4×4 k-mesh, spin-polarised, light settings): 9 s on 16 vCPUs (Intel Xeon).", "The learned potential PET-OMat, finite-difference Hessian to precondition DFT's relaxation, 3 runs (1 atom): 9 to 10 s each on 4 vCPUs (Intel Xeon), summing to 29 s.", "VASP, rVV10 relaxation, 3 runs (1 atom): from 39 s (11×11×11 k-mesh, 3 steps) to 2.1 min (8×8×8 k-mesh, spin-polarised, 5 steps) on 16 vCPUs, summing to 4.9 min.", "VASP, rVV10 single point with band energies (1 atom, 9×9×9 k-mesh, bands at 68 k-points): 19 s on 16 vCPUs (Intel Xeon).", "Together these used 88 vCPU-minutes."]}}